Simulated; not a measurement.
{"formula": "HfRu4Sn3", "space_group": "I4/mmm", "property": "Mössbauer parameters", "of": {"nucleus": "119Sn"}, "method": {"name": "r²SCAN", "program": "dft", "known_error": "In our tests its isomer shifts missed 27 measured ones by 0.12 mm/s on average, and its splittings were typically a quarter off, and too large for tin(II)."}, "notes": ["The parameters are for atoms at rest. Velocities are for the γ ray of 23.87 keV. The splitting has the sign of eQVzz, for the excited level's tabulated quadrupole moment Q of −132 mb (Stone, IAEA, INDC(NDS)-0833, 2021). A site's number counts its element's sites in the structure's order.", "The isomer shift is against CaSnO₃ or SnO₂, from the density at the nucleus by a straight line that is fitted to the measured shifts of 27 sites. How well it ranks similar crystals hasn't been tested.", "Spin–orbit coupling is left out, which can move the gradients at and beside Hf and Sn. In our tests it moved some heavy elements' by next to nothing, and Bi's in Bi₂Se₃ by over half."], "values": {"sites": {"Sn1": {"isomer_shift_mm_per_s": 1.26, "quadrupole_splitting_mm_per_s": -0.71, "Vzz_1e21_V_per_m2": 8.55, "asymmetry": 0, "Vzz_axis": "along c"}, "Sn2": {"isomer_shift_mm_per_s": 1.29, "quadrupole_splitting_mm_per_s": 0.4, "Vzz_1e21_V_per_m2": -4.86, "asymmetry": 0, "Vzz_axis": "along c"}}, "mean_isomer_shift_mm_per_s": 1.28}, "structure": {"cell": {"a": 4.528, "c": 12.805}, "sites": [["Hf", "2a", 0, 0, 0], ["Ru", "8g", 0, 0.5, 0.1265], ["Sn", "2b", 0, 0, 0.5], ["Sn", "4e", 0, 0, 0.2484]], "relaxed_in": "r²SCAN", "starting_structure": "a calculated one from the Alexandria database"}, "ground_state": {"method": "r²SCAN", "program": "dft", "energy_above_hull_meV_per_atom": 41, "magnetic_order": "none"}, "notes_on_the_results": {"notes": ["By Löwdin's projections, Sn1's valence shell holds 1.21 s and 2.71 p electrons, of which the p orbital along the axis of Vzz holds 0.81 electrons, and the two across it 0.95 each on average; Sn2's valence shell holds 1.20 s and 2.63 p electrons, of which the p orbital along the axis of Vzz holds 0.93 electrons, and the two across it 0.85 each on average. These counts move charge from anions to cations, so they compare only between sites with like neighbours, and to about 0.03 electron. In our tests an imbalance of under 0.2 electron followed the gradient poorly. In a few test crystals an s electron was worth about +3.6 mm/s of shift, and a p electron −0.4."]}, "run_times": {"this_property": ["r²SCAN single point with electric field gradients (8 atoms, 3,087 k-points): 15 s on 16 vCPUs (AMD EPYC).", "r²SCAN single point with electric field gradients (8 atoms, 1,600 k-points): 25 s on 4 vCPUs (AMD EPYC).", "r²SCAN single point (8 atoms, 800 k-points): 22 s on 4 vCPUs (AMD EPYC).", "Together these used 7.1 vCPU-minutes."]}}